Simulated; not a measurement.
{"formula": "W2CrAl", "space_group": "Immm", "property": "electric field gradients and quadrupole couplings", "method": {"name": "r²SCAN", "program": "dft", "known_error": "In our tests on 74 crystals, none a known magnet or with a U, 83 quadrupole couplings lay typically 10% from the measured ones, but small ones can be far off, and in four salts with nearly degenerate d orbitals Fe's Mössbauer splittings were mostly 1.6 to 3 times too large."}, "notes": ["The gradients are for atoms at rest. Vzz is the tensor's principal value of largest size. A coupling is the size of eQVzz/h, for the isotope's tabulated quadrupole moment Q (Stone, IAEA, INDC(NDS)-0833, 2021).", "Spin–orbit coupling is left out, which can move the gradients at and beside W. In our tests it moved some heavy elements' by next to nothing, and Bi's in Bi₂Se₃ by over half.", "We haven't compared a gradient at W with measurement, so the known error doesn't cover it.", "The gradients are those of the magnetic state, whose order, uneven filling of the orbitals or slight distortion can give a site a gradient or an asymmetry that the structure's symmetry forbids. Where it makes a site's atoms differ, the largest is given. An NQR line leaves out the hyperfine field of that order, which would split it.", "The remaining notes are on the crystal's structure and ground state.", "r²SCAN puts the magnetic metals Cr, Fe and Co too low in energy beside many of their compounds, so one that has been made can seem unstable, most of all where that element is among its competing phases.", "r²SCAN can give a metal moments that are too large, or that the real one lacks, and can choose the wrong order."], "caution": "Some of these results are doubtful; see the notes after them.", "values": {"sites": {"W": {"Vzz_1e21_V_per_m2": 17.3, "asymmetry": 0.23}, "Cr": {"Vzz_1e21_V_per_m2": -4.41, "asymmetry": 0.12, "isotope": "53Cr", "quadrupole_coupling_size_MHz": 16.0, "highest_NQR_line_MHz": 8.02}, "Al": {"Vzz_1e21_V_per_m2": -1.01, "asymmetry": 0.77, "Vzz_axis": "along c", "isotope": "27Al", "quadrupole_coupling_size_MHz": 3.59, "highest_NQR_line_MHz": 0.988}}}, "structure": {"cell": {"a": 3.144, "b": 4.322, "c": 8.655}, "sites": [["W", "4i", 0, 0, 0.2412], ["Cr", "2b", 0, 0.5, 0.5], ["Al", "2d", 0.5, 0, 0.5]], "relaxed_in": "r²SCAN", "starting_structure": "a calculated one from the Alexandria database"}, "ground_state": {"method": "r²SCAN", "program": "dft", "energy_above_hull_meV_per_atom": 104, "magnetic_order": "antiferromagnetic"}, "notes_on_the_results": {"notes": ["By Löwdin's projections, Al's p orbital along the axis of Vzz holds 0.90 electrons, and the two across it 0.82 each on average. These counts move charge from anions to cations, so they compare only between sites with like neighbours, and to about 0.03 electron. In our tests an imbalance of under 0.2 electron followed the gradient poorly.", "At W and Cr, a coarser mesh of k-points may change the gradient by up to a quarter, or by 0.04 × 10²¹ V/m² where it is small."]}, "run_times": {"this_property": ["r²SCAN single point with electric field gradients, 2 runs (8 atoms, spin-polarised): 29 s (1,584 k-points) and 74 s (3,328 k-points) on 16 vCPUs (Intel Xeon).", "r²SCAN single point (8 atoms, 704 k-points, spin-polarised): 31 s on 16 vCPUs (Intel Xeon).", "Together these used 36 vCPU-minutes."]}}